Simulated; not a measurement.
{"formula": "BiInS", "space_group": "C2/m", "property": "one free layer's structure and bands, and the energy to peel it off the crystal", "method": {"name": "r²SCAN+rVV10, with HSE06 for the gap that is marked so", "program": "dft", "known_error": "In our tests its exfoliation energies lay within the wide scatter of measurements for three crystals and 35% under the one measurement for a fourth, the gaps of 11 monolayers were on average a fifth narrower than tunnelling spectra give on a substrate (which itself narrows them), and the ionisation energies of three dichalcogenides were within 0.15 eV of the usual values on a substrate, so that with the narrow gaps their affinities came out 0.4 to 0.6 eV too large, while wide-gap BN's ionisation energy was 1.5 eV too small. Those tests were all without HSE06."}, "notes": ["X lies along the layer's a, and Y along its b.", "The layer's other figures leave out spin–orbit coupling.", "The layer was relaxed with about 14 Å of vacuum between its images, keeping its symmetry, and wasn't tested for distortions or unstable vibrations. Its cell is converged to about 0.3% by its stress, with any steps made between relaxations in fixed cells.", "The space group and the ground state are the bulk crystal's, as are the sizes of the errors in the later notes, though their warnings about the method hold for the layer too.", "The remaining notes are on the crystal's structure and ground state.", "The ground state's two gaps alone don't show whether spin–orbit coupling has inverted the bands.", "Without spin–orbit coupling, the gap in r²SCAN+rVV10 of a compound of Pb, Bi or Po can be far wider than the real one, as it is in PbTe and Bi₂Te₃.", "With spin–orbit coupling a gap in r²SCAN+rVV10 is usually too narrow, unless the bands are inverted, so it needn't be nearer the real one than the gap without."], "caution": "Some of these results are doubtful; see the notes after them.", "values": {"exfoliation_energy_meV_per_Å2": 20.7, "exfoliation_energy_meV_per_atom": 110, "layer_band_gap_eV": 1.53, "layer_gap_is_direct": null, "layer_least_direct_gap_eV": 1.54, "layer_least_direct_gap_at": "a point 0.2 of the way from Γ to Y", "layer_band_gap_hse06_eV": 1.77, "layer_band_gap_with_spin_orbit_eV": 1.15, "layer_ionisation_energy_eV": 4.92, "layer_electron_affinity_eV": 3.39, "layer_magnetic_order": "none", "layer_thickness_between_outermost_nuclei_Å": 3.11, "layer_strain_when_freed_percent": {"least": -0.9, "greatest": -0.3}, "layer_spacing_in_the_crystal_Å": 5.63, "shortest_contact_between_layers_Å": 3.75}, "structure": {"free_layer": {"layer_group_in_its_standard_setting": "p2_1/m11", "cell": {"a": 4.049, "b": 7.782, "gamma": 90.0}, "columns": ["element", "x", "y", "height_Å"], "atoms": [["Bi", 0.75, 0.0115, -1.102], ["Bi", 0.25, 0.9885, 1.102], ["In", 0.75, 0.644, -0.899], ["In", 0.25, 0.356, 0.899], ["S", 0.25, 0.4638, -1.556], ["S", 0.75, 0.5362, 1.556]], "relaxed_in": "r²SCAN+rVV10"}, "bulk_crystal": {"cell": {"a": 12.484, "b": 4.084, "c": 7.803, "beta": 115.59}, "sites": [["Bi", "4i", 0.1512, 0, 0.4435], ["In", "4i", 0.1706, 0, 0.0924], ["S", "4i", 0.3873, 0, 0.1292]], "relaxed_in": "r²SCAN+rVV10", "starting_structure": "a calculated one from the Alexandria database"}}, "ground_state": {"method": "r²SCAN+rVV10", "program": "dft", "energy_above_hull_meV_per_atom": 50, "magnetic_order": "none"}, "notes_on_the_results": {"notes": ["The layer's gap comes out indirect, with its valence top at Γ and its conduction bottom at a point 0.2 of the way from Γ to Y, but by under 0.1 eV, too little for the method to settle.", "In HSE06, by the DFT code, at the same positions and without spin–orbit coupling, the layer's gap is 1.77 eV, direct or nearly so. The crystal's gap in HSE06 is 0.96 eV.", "In the DFT code's r²SCAN+rVV10, the layer's gap is 1.15 eV with spin–orbit coupling and 1.52 eV without.", "The shortest contact between the crystal's layers is Bi–S, which may be partly a chemical bond, unlike those in the van der Waals crystals of our tests.", "The remaining notes are on the crystal's structure and ground state.", "The crystal lies 50 meV per atom above another structure of this formula, one built by analogy with a form of BiInTe, in space group Pnma."]}, "run_times": {"this_property": ["r²SCAN+rVV10 single point, 13 runs (6 atoms): from 11 s (12 k-points, cell with vacuum) to 41 s (224 k-points) on 4 vCPUs, summing to 4.5 min.", "r²SCAN+rVV10 single point (6 atoms, 224 k-points): 16 s on 16 vCPUs (AMD EPYC).", "r²SCAN+rVV10 relaxation in a fixed cell, 4 runs (6 atoms, 32 k-points, cell with vacuum): from 15 s to 80 s (both of those: 4 steps) on 16 vCPUs, summing to 2.5 min.", "r²SCAN+rVV10 single point with band energies, 2 runs (6 atoms, bands at 51 k-points, cell with vacuum): 17 s (18 k-points) and 19 s (16 k-points) on 16 vCPUs (AMD EPYC).", "r²SCAN+rVV10 single point with band energies, 10 runs (6 atoms, cell with vacuum): from 12 s to 23 s (both of those: 16 k-points, bands at 22 k-points) on 4 vCPUs, summing to 2.8 min.", "HSE06 single point with band energies, 2 runs (6 atoms, bands at 4 k-points): 52 s (108 k-points) and 74 s (18 k-points, cell with vacuum) on 16 vCPUs (AMD EPYC).", "r²SCAN+rVV10+SOC single point with band energies, 2 runs (6 atoms, 12 k-points, cell with vacuum): 45 s (bands at 16 k-points) and 2.0 min (with a search for the band edges) on 16 vCPUs (AMD EPYC).", "Together these used 2.7 vCPU-hours."]}}